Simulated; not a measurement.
{"series": "Core levels after adsorption of aromatic rings on Ru(0001), with a quarter layer of O in hcp hollows (2×2)", "what_changes": "the ring", "about": "These values are gathered from the members' own records, and the series may have further members that aren't given here. A pair of members is compared in the methods that have both. The methods disagree on it if two put it in opposite orders, each by more than any stated margin, and it's otherwise too close to tell if one is within that margin. Signs are counted likewise. A percentage is null where the mean size is within the margin. Agreement between methods doesn't show that they're right.", "quantities": [{"quantity": "C 1s binding energy from the Fermi level, in eV", "methods_and_checks": ["Plane-wave PAW DFT in VASP 6.6.1, as the difference of total energies with and without a core hole, corrected on a surface for the hole's periodic images. Each functional takes the same structure, which r²SCAN+rVV10 in our DFT code relaxed, mostly from a learned potential's proposal. Each element's binding energies are tied to one measured line, so the functionals' agreement on their size shows little, and it's their changes between members that test them. The runs have a frozen core, and on our test molecules r²SCAN's 2p shifts of Al, Si, P and S were on average 6 to 7% larger than all-electron PySCF's, by up to 0.6 eV, and some metals' were off by as large a share or more. A small shift whose initial- and final-state parts nearly cancel can be off by a larger one. A member with unlike atoms of an element gives the sort that its note names. Unless the quantity names an element, that atom can be of another element from one member to the next, as the one that binds comes first. Outside metals each face has its own zero, its vacuum level, so a change of binding energy between faces includes that of their potentials, and spectra wouldn't show it as it stands. Members can differ in their site and coverage, and their own records have the known errors."], "members": [{"member": "C6H6", "note": "1s of C in C6H6, bonded to H and 2 C, and to Ru of the surface; its sort is unchecked against measurements", "r²SCAN": 284.15, "RPBE": 284.16, "PBEsol": 284.24}, {"member": "pyridine", "note": "1s of C in pyridine, bonded to H, N and C; its sort is unchecked against measurements", "r²SCAN": 285.01, "RPBE": 284.92, "PBEsol": 284.99}, {"member": "thiophene", "note": "1s of C in thiophene, bonded to H, C and S, and to Ru of the surface; its own record has a doubt; its sort is unchecked against measurements", "r²SCAN": 284.04, "RPBE": 284.09, "PBEsol": 284.2}, {"member": "imidazole", "note": "1s of C in imidazole, bonded to H and 2 N; its sort is unchecked against measurements", "r²SCAN": 286.0, "RPBE": 285.91, "PBEsol": 285.96}, {"member": "triazole", "note": "1s of C in triazole, bonded to H and 2 N; the mean of 1 at 285.56 and 1 at 286.12 in r²SCAN; its sort is unchecked against measurements", "r²SCAN": 285.84, "RPBE": 285.75, "PBEsol": 285.8}, {"member": "benzotriazole", "note": "1s of C in benzotriazole, bonded to N and 2 C; the mean of 1 at 285.37 and 1 at 285.74 in r²SCAN; its sort is unchecked against measurements", "r²SCAN": 285.55, "RPBE": 285.49, "PBEsol": 285.61}], "agreement": {"margin": 0.1, "all methods": {"on_each_member's_sign": {"agree": 6, "disagree": 0}, "on_each_pair's_order": {"agree": 14, "disagree": 0, "too_close_to_tell": 1}}, "RPBE against r²SCAN": {"on_each_member's_sign": {"agree": 6, "disagree": 0}, "on_each_pair's_order": {"agree": 14, "disagree": 0, "too_close_to_tell": 1}, "mean_difference": -0.045, "mean_absolute_difference_as_percent_of_the_mean_size": 0.0, "mean_absolute_difference_in_changes_between_members_as_percent_of_their_mean_size": 6.7}, "PBEsol against r²SCAN": {"on_each_member's_sign": {"agree": 6, "disagree": 0}, "on_each_pair's_order": {"agree": 14, "disagree": 0, "too_close_to_tell": 1}, "mean_difference": 0.035, "mean_absolute_difference_as_percent_of_the_mean_size": 0.0, "mean_absolute_difference_in_changes_between_members_as_percent_of_their_mean_size": 9.5}}}, {"quantity": "shift of the named atom's line from the free molecule's, in eV", "methods_and_checks": ["Plane-wave PAW DFT in VASP 6.6.1, as the difference of total energies with and without a core hole, corrected on a surface for the hole's periodic images. Each functional takes the same structure, which r²SCAN+rVV10 in our DFT code relaxed, mostly from a learned potential's proposal. Each element's binding energies are tied to one measured line, so the functionals' agreement on their size shows little, and it's their changes between members that test them. The runs have a frozen core, and on our test molecules r²SCAN's 2p shifts of Al, Si, P and S were on average 6 to 7% larger than all-electron PySCF's, by up to 0.6 eV, and some metals' were off by as large a share or more. A small shift whose initial- and final-state parts nearly cancel can be off by a larger one. A member with unlike atoms of an element gives the sort that its note names. Unless the quantity names an element, that atom can be of another element from one member to the next, as the one that binds comes first. Outside metals each face has its own zero, its vacuum level, so a change of binding energy between faces includes that of their potentials, and spectra wouldn't show it as it stands. Members can differ in their site and coverage, and their own records have the known errors."], "members": [{"member": "C6H6", "note": "1s of C in C6H6, bonded to H and 2 C, and to Ru of the surface; counted from free C6H6's C bonded to H and 2 C; its sort is unchecked against measurements", "r²SCAN": -0.96, "RPBE": -1.05, "PBEsol": -0.86}, {"member": "pyridine", "note": "1s of N in pyridine, bonded to 2 C, and to Ru of the surface; counted from free pyridine's N bonded to 2 C; its sort is unchecked against measurements", "r²SCAN": -0.14, "RPBE": -0.3, "PBEsol": -0.07}, {"member": "thiophene", "note": "2p3/2 of S in thiophene, bonded to 2 C, and to Ru of the surface; counted from free thiophene's S bonded to 2 C; its own record has a doubt; its sort is unchecked against measurements", "r²SCAN": -2.22, "RPBE": -2.29, "PBEsol": -2.08}, {"member": "imidazole", "note": "1s of N in imidazole, bonded to 2 C, and to Ru of the surface; counted from free imidazole's N bonded to 2 C; its sort is unchecked against measurements", "r²SCAN": 0.36, "RPBE": 0.22, "PBEsol": 0.42}, {"member": "triazole", "note": "1s of N in triazole, bonded to C and N, and to Ru of the surface; counted from free triazole's N bonded to C and N; its sort is unchecked against measurements", "r²SCAN": -0.51, "RPBE": -0.65, "PBEsol": -0.45}, {"member": "benzotriazole", "note": "1s of N in benzotriazole, bonded to 2 N, and to 2 Ru of the surface; counted from free benzotriazole's N bonded to 2 N; its sort is unchecked against measurements", "r²SCAN": -0.54, "RPBE": -0.56, "PBEsol": -0.27}], "agreement": {"margin": 0.1, "all methods": {"on_each_member's_sign": {"agree": 5, "disagree": 0, "too_close_to_tell": 1}, "on_each_pair's_order": {"agree": 14, "disagree": 0, "too_close_to_tell": 1}}, "RPBE against r²SCAN": {"on_each_member's_sign": {"agree": 6, "disagree": 0}, "on_each_pair's_order": {"agree": 14, "disagree": 0, "too_close_to_tell": 1}, "mean_difference": -0.103, "mean_absolute_difference_as_percent_of_the_mean_size": 13.1, "mean_absolute_difference_in_changes_between_members_as_percent_of_their_mean_size": 6.2}, "PBEsol against r²SCAN": {"on_each_member's_sign": {"agree": 5, "disagree": 0, "too_close_to_tell": 1}, "on_each_pair's_order": {"agree": 14, "disagree": 0, "too_close_to_tell": 1}, "mean_difference": 0.117, "mean_absolute_difference_as_percent_of_the_mean_size": 14.8, "mean_absolute_difference_in_changes_between_members_as_percent_of_their_mean_size": 8.6}}}, {"quantity": "shift from the substrate's own line, of a surface atom that the species has changed, in eV", "methods_and_checks": ["Plane-wave PAW DFT in VASP 6.6.1, as the difference of total energies with and without a core hole, corrected on a surface for the hole's periodic images. Each functional takes the same structure, which r²SCAN+rVV10 in our DFT code relaxed, mostly from a learned potential's proposal. Each element's binding energies are tied to one measured line, so the functionals' agreement on their size shows little, and it's their changes between members that test them. The runs have a frozen core, and on our test molecules r²SCAN's 2p shifts of Al, Si, P and S were on average 6 to 7% larger than all-electron PySCF's, by up to 0.6 eV, and some metals' were off by as large a share or more. A small shift whose initial- and final-state parts nearly cancel can be off by a larger one. A member with unlike atoms of an element gives the sort that its note names. Unless the quantity names an element, that atom can be of another element from one member to the next, as the one that binds comes first. Outside metals each face has its own zero, its vacuum level, so a change of binding energy between faces includes that of their potentials, and spectra wouldn't show it as it stands. Members can differ in their site and coverage, and their own records have the known errors."], "members": [{"member": "C6H6", "note": "3d5/2 of surface Ru bonded to O and 9 Ru, and to 2 C of the species; its sort is unchecked against measurements", "r²SCAN": 0.07, "RPBE": 0.08, "PBEsol": 0.09}, {"member": "pyridine", "note": "3d5/2 of surface Ru bonded to 9 Ru, and to N of the species; its sort is unchecked against measurements", "r²SCAN": -0.31, "RPBE": -0.29, "PBEsol": -0.26}, {"member": "thiophene", "note": "3d5/2 of surface Ru bonded to 9 Ru, and to C of the species; its own record has a doubt; its sort is unchecked against measurements", "r²SCAN": -0.42, "RPBE": -0.38, "PBEsol": -0.37}, {"member": "imidazole", "note": "3d5/2 of surface Ru bonded to 9 Ru, and to N of the species; its sort is unchecked against measurements", "r²SCAN": -0.28, "RPBE": -0.25, "PBEsol": -0.23}, {"member": "triazole", "note": "3d5/2 of surface Ru bonded to 9 Ru, and to N of the species; its sort is unchecked against measurements", "r²SCAN": -0.26, "RPBE": -0.24, "PBEsol": -0.22}, {"member": "benzotriazole", "note": "3d5/2 of surface Ru bonded to 9 Ru, and to N of the species; its sort is unchecked against measurements", "r²SCAN": -0.27, "RPBE": -0.25, "PBEsol": -0.23}], "agreement": {"margin": 0.1, "all methods": {"on_each_member's_sign": {"agree": 5, "disagree": 0, "too_close_to_tell": 1}, "on_each_pair's_order": {"agree": 8, "disagree": 0, "too_close_to_tell": 7}}, "RPBE against r²SCAN": {"on_each_member's_sign": {"agree": 5, "disagree": 0, "too_close_to_tell": 1}, "on_each_pair's_order": {"agree": 8, "disagree": 0, "too_close_to_tell": 7}, "mean_difference": 0.0233, "mean_absolute_difference_as_percent_of_the_mean_size": 8.7, "mean_absolute_difference_in_changes_between_members_as_percent_of_their_mean_size": 6.9}, "PBEsol against r²SCAN": {"on_each_member's_sign": {"agree": 5, "disagree": 0, "too_close_to_tell": 1}, "on_each_pair's_order": {"agree": 9, "disagree": 0, "too_close_to_tell": 6}, "mean_difference": 0.0417, "mean_absolute_difference_as_percent_of_the_mean_size": 15.5, "mean_absolute_difference_in_changes_between_members_as_percent_of_their_mean_size": 7.3}}}, {"quantity": "N 1s binding energy from the Fermi level, in eV", "methods_and_checks": ["Plane-wave PAW DFT in VASP 6.6.1, as the difference of total energies with and without a core hole, corrected on a surface for the hole's periodic images. Each functional takes the same structure, which r²SCAN+rVV10 in our DFT code relaxed, mostly from a learned potential's proposal. Each element's binding energies are tied to one measured line, so the functionals' agreement on their size shows little, and it's their changes between members that test them. The runs have a frozen core, and on our test molecules r²SCAN's 2p shifts of Al, Si, P and S were on average 6 to 7% larger than all-electron PySCF's, by up to 0.6 eV, and some metals' were off by as large a share or more. A small shift whose initial- and final-state parts nearly cancel can be off by a larger one. A member with unlike atoms of an element gives the sort that its note names. Unless the quantity names an element, that atom can be of another element from one member to the next, as the one that binds comes first. Outside metals each face has its own zero, its vacuum level, so a change of binding energy between faces includes that of their potentials, and spectra wouldn't show it as it stands. Members can differ in their site and coverage, and their own records have the known errors."], "members": [{"member": "pyridine", "note": "1s of N in pyridine, bonded to 2 C, and to Ru of the surface; its sort is unchecked against measurements", "r²SCAN": 399.23, "RPBE": 399.16, "PBEsol": 399.31}, {"member": "imidazole", "note": "1s of N in imidazole, bonded to 2 C, and to Ru of the surface; its sort is unchecked against measurements", "r²SCAN": 399.48, "RPBE": 399.45, "PBEsol": 399.56}, {"member": "triazole", "note": "1s of N in triazole, bonded to C and N, and to Ru of the surface; its sort is unchecked against measurements", "r²SCAN": 400.08, "RPBE": 400.03, "PBEsol": 400.16}, {"member": "benzotriazole", "note": "1s of N in benzotriazole, bonded to 2 N, and to 2 Ru of the surface; its sort is unchecked against measurements", "r²SCAN": 400.41, "RPBE": 400.42, "PBEsol": 400.65}], "agreement": {"margin": 0.1, "all methods": {"on_each_member's_sign": {"agree": 4, "disagree": 0}, "on_each_pair's_order": {"agree": 6, "disagree": 0}}, "RPBE against r²SCAN": {"on_each_member's_sign": {"agree": 4, "disagree": 0}, "on_each_pair's_order": {"agree": 6, "disagree": 0}, "mean_difference": -0.035, "mean_absolute_difference_as_percent_of_the_mean_size": 0.0, "mean_absolute_difference_in_changes_between_members_as_percent_of_their_mean_size": 6.3}, "PBEsol against r²SCAN": {"on_each_member's_sign": {"agree": 4, "disagree": 0}, "on_each_pair's_order": {"agree": 6, "disagree": 0}, "mean_difference": 0.12, "mean_absolute_difference_as_percent_of_the_mean_size": 0.0, "mean_absolute_difference_in_changes_between_members_as_percent_of_their_mean_size": 11.6}}}]}